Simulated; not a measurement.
{"formula": "Rb3NaMnCl6", "space_group": "R-3m", "property": "electric field gradients and quadrupole couplings", "method": {"name": "r²SCAN+U+rVV10 (U = 1.7 eV on Mn)", "program": "dft", "known_error": "In our tests on 74 crystals, none a known magnet or with a U, 83 quadrupole couplings lay typically 10% from the measured ones, but small ones can be far off, and in four salts with nearly degenerate d orbitals Fe's Mössbauer splittings were mostly 1.6 to 3 times too large."}, "notes": ["The gradients are for atoms at rest. Vzz is the tensor's principal value of largest size. A coupling is the size of eQVzz/h, for the isotope's tabulated quadrupole moment Q (Stone, IAEA, INDC(NDS)-0833, 2021).", "The gradients are those of the magnetic state, whose order, uneven filling of the orbitals or slight distortion can give a site a gradient or an asymmetry that the structure's symmetry forbids. Where it makes a site's atoms differ, the largest is given. An NQR line leaves out the hyperfine field of that order, which would split it.", "The remaining notes are on the crystal's structure and ground state.", "In our tests on five chlorides and bromides, the gap in r²SCAN with a U was up to 1.5 eV too narrow.", "r²SCAN+U+rVV10 can choose the wrong magnetic order, or give one to a crystal that really has none."], "caution": "The crystal's structure or ground state is in some doubt; see the notes after the results.", "structure": {"cell": {"a": 13.213, "c": 6.75}, "sites": [["Rb", "9d", 0.5, 0, 0.5], ["Na", "3b", 0, 0, 0.5], ["Mn", "3a", 0, 0, 0], ["Cl", "18h", 0.0899, 0.9101, 0.2277]], "relaxed_in": "r²SCAN+U+rVV10 (U = 1.7 eV on Mn)", "starting_structure": "a calculated one, made by putting other elements into a structure from the Materials Project or the Crystallography Open Database and relaxing it with the learned potential PET-OMat"}, "values": {"sites": {"Rb": {"Vzz_1e21_V_per_m2": -5.88, "asymmetry": 0.67, "isotope": "87Rb", "quadrupole_coupling_size_MHz": 19.0, "highest_NQR_line_MHz": 10.2}, "Na": {"Vzz_1e21_V_per_m2": -0.36, "asymmetry": 0.0, "isotope": "23Na", "quadrupole_coupling_size_MHz": 0.897, "highest_NQR_line_MHz": 0.448}, "Mn": {"Vzz_1e21_V_per_m2": -0.53, "asymmetry": 0.0, "isotope": "55Mn", "quadrupole_coupling_size_MHz": 4.26, "highest_NQR_line_MHz": 1.28}, "Cl": {"Vzz_1e21_V_per_m2": 4.01, "asymmetry": 0.04, "Vzz_axis": "towards a neighbouring Mn", "isotope": "35Cl", "quadrupole_coupling_size_MHz": 7.92, "highest_NQR_line_MHz": 3.96}}}, "ground_state": {"method": "r²SCAN+U+rVV10", "program": "dft", "energy_above_hull_meV_per_atom": 61, "magnetic_order": "antiferromagnetic", "kind_of_order_is_decided_in_this_method": false}, "notes_on_the_results": {"notes": ["Among the atoms of Cl, Vzz lies along 3 different directions.", "By Löwdin's projections, Cl's p orbital along the axis of Vzz holds 1.88 electrons, and the two across it 1.94 each on average. These counts move charge from anions to cations, so they compare only between sites with like neighbours, and to about 0.03 electron. In our tests an imbalance of under 0.2 electron followed the gradient poorly.", "The remaining notes are on the crystal's structure and ground state.", "The magnetic order is undecided, since the lowest states are too close to rank with confidence.", "The gap depends on the order: in r²SCAN+U+rVV10 and on the same k-points, another state, with a net moment of 5.0 μB per formula unit, has a gap that is 0.17 eV narrower."]}, "run_times": {"this_property": ["r²SCAN+U+rVV10 single point with electric field gradients (22 atoms, 80 k-points, spin-polarised): 25 s on 16 vCPUs (AMD EPYC).", "r²SCAN+U+rVV10 single point (22 atoms, 80 k-points, spin-polarised): 99 s on 16 vCPUs (Intel Xeon).", "Together these used 33 vCPU-minutes."]}}